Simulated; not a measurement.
{"formula": "Cs2Cd3Te4", "space_group": "Ibam", "property": "relaxed structure and ground state", "method": {"name": "PBE+D3", "program": "dft", "in_general": "The crystal is relaxed with density functional theory in a plane-wave PAW code, using PBE+D3, with spin. That is PBE, a GGA functional, with the D3(BJ) correction for dispersion forces. DFT starts from a learned potential's guess (PET-MAD or PET-OMat) where that lies near the starting structure, and from the starting structure too where the guess goes far. A few collinear magnetic orders are tried wherever a moment survives, and the relaxation keeps the starting symmetry unless such an order lowers it. All this is at 0 K, for perfectly ordered crystals, without zero-point energy, spin–orbit coupling or a Hubbard U.", "caveats": ["Spin–orbit coupling, which is left out, may narrow this gap. In our tests on 257 tellurides, pooled over methods from PBE and r²SCAN to hybrids and G₀W₀, it took 0.2 eV off the gap in the median, and up to 0.6."]}, "structure": {"cell": {"a": 6.728, "b": 13.107, "c": 15.419}, "sites": [["Cs", "8j", 0.2305, 0.3776, 0], ["Cd", "4a", 0, 0, 0.25], ["Cd", "8g", 0, 0.2729, 0.25], ["Te", "16k", 0.2265, 0.87, 0.3608]], "relaxed_in": "PBE+D3", "starting_structure": "a measured one from the Crystallography Open Database", "before_relaxation": {"space_group": "Ibam", "cell": {"a": 6.667, "b": 13.01, "c": 15.39}, "sites": [["Cs", "8j", 0.2312, 0.378, 0], ["Cd", "4a", 0, 0, 0.25], ["Cd", "8g", 0, 0.2719, 0.25], ["Te", "16k", 0.2264, 0.8697, 0.3593]]}}, "values": {"volume_Å3_per_atom": 37.77, "density_g_per_cm3": 5.44, "formation_energy_eV_per_atom": -0.677, "band_gap_eV": 1.67, "least_direct_gap_eV": 1.67, "magnetic_order": "none"}, "measured": ["Measured at an unlisted temperature: a = 6.667 Å, b = 13.010 Å and c = 15.390 Å (Narducci and Ibers, Journal of Alloys and Compounds 306, 170, 2000; COD 1521662). The relaxed volume is 1.9% larger. In the measured cell, the relaxed fractional coordinates put every atom within 0.03 Å of its measured place."], "notes_on_the_results": {"notes": ["Relaxed Cs₂Cd₃Te₄: space group Ibam, 18 atoms in the primitive cell, 37.77 Å³ per atom, 5.44 g/cm³", "Neighbours: Cs has 8 Te at 3.89 to 4.01 Å [CsTe₈ cube]. Cd1 has 4 Te at 2.85 Å [CdTe₄ tetrahedron, angles 106 to 115°]. Cd2 has 4 Te (2 at 2.82 and 2 at 2.96 Å) and 2 Cd at 3.42 Å [CdTe₄ tetrahedron, angles 101 to 126°]. Te has 3 Cd (1 at 2.82, 1 at 2.85 and 1 at 2.96 Å) and 4 Cs at 3.89 to 4.01 Å.", "Formation energy: −0.677 eV per atom, from bcc Cs (space group Im-3m), hcp Cd (space group P6_3/mmc) and trigonal Te (space group P3_121).", "Magnetism: no moments survive from a start with parallel spins.", "Band gap (PBE+D3): 1.67 eV, direct, at Γ. Spin–orbit coupling, which is left out, may narrow this gap. In our tests on 257 tellurides, pooled over methods from PBE and r²SCAN to hybrids and G₀W₀, it took 0.2 eV off the gap in the median, and up to 0.6."]}, "run_times": {"this_calculation": ["PBE+D3 single point (18 atoms, 24 k-points, spin-polarised): 97 s on 4 vCPUs (Intel Xeon).", "PBE+D3 relaxation (18 atoms, 24 k-points, 6 steps): 43 s on 4 vCPUs (Intel Xeon).", "PBE+D3 relaxation (18 atoms, 72 k-points, 2 steps): 16 s on 16 vCPUs (Intel Xeon).", "PBE+D3 single point with band energies (18 atoms, 24 k-points, bands at 29 k-points): 11 s on 16 vCPUs (AMD EPYC).", "PBE+D3 single point with band energies (18 atoms, 24 k-points, bands at 4 k-points): 29 s on 4 vCPUs (Intel Xeon).", "s-dftd3, D3 dispersion energies at several volumes (18 atoms): 1 s on 4 vCPUs (Intel Xeon).", "Together these used 19 vCPU-minutes."]}}